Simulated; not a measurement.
{"formula": "NaTmGeO4", "space_group": "Pnma", "property": "lattice thermal conductivity", "of": {"temperature_K": 600}, "method": {"name": "the phonons' Boltzmann equation with three-phonon, four-phonon and isotope scattering, and wave-like tunnelling between branches, on forces from r²SCAN", "program": "Our DFT code, phono3py 4.13 and FourPhonon 1.3, with our own scripts for the force constants", "known_error": "In our test of r²SCAN near 300 K on 7 crystals with such strongly damped phonons, it was typically a factor of 1.4 from the measured value, and mostly too low."}, "notes": ["The crystal is taken as perfectly ordered, and any mixing of its elements on one kind of site, as in a solid solution, would usually lower the conductivity, and greatly if their masses differ widely.", "The conductivity is a mean over directions, for the perfect lattice as it is at 0 K, whether or not that survives to this temperature.", "The force constants were fitted to the forces in 50 randomly displaced supercells, with Born charges found by perturbation theory in our DFT code with r²SCAN.", "The strongest bonds set the cubic forces' share, which says little of a loosely held atom.", "The carriers' medians are weighted by the heat that each mode carries, and that of the free path needn't be the product of the other two. These medians follow whichever modes still carry the heat, so more scattering can raise them.", "Branches are counted from the lowest at each wavevector.", "The phonons' mesh has 189 wavevectors, and a listed mode's share of the heat is that of all its equivalent wavevectors together. The modes nearest Γ also stand for the longer waves that the mesh misses, so their shares, and those of the lowest frequencies, depend on the mesh.", "Tunnelling between branches is in the conductivity, and is left out of the shares of the heat and of the medians.", "The 4f levels of Tm, which scatter phonons and hold heat in a real crystal, are left out.", "Wavevectors q are in the reciprocal axes of the conventional cell.", "Our tests of these vibrations against measurement had no crystal with a partly filled 4f shell in the core.", "The remaining notes are on the crystal's structure and ground state.", "Tm is calculated as trivalent, with its 4f electrons held in the core, so their moment and levels are left out. Its PAW file is pslibrary's, regenerated with an added f projector that was set by agreement with VASP.", "Tm's empty 4f level may really lie below the conduction band, and narrow the gap.", "The gap in r²SCAN is usually too narrow, unless a real 4f level lies inside it."], "caution": "Some of these results are doubtful; see the notes after them.", "structure": {"cell": {"a": 11.272, "b": 6.344, "c": 5.231}, "sites": [["Na", "4a", 0, 0, 0], ["Tm", "4c", 0.2233, 0.25, 0.4951], ["Ge", "4c", 0.4022, 0.25, 0.0535], ["O", "4c", 0.0468, 0.25, 0.3279], ["O", "4c", 0.3888, 0.25, 0.7248], ["O", "8d", 0.1752, 0.5402, 0.7091]], "relaxed_in": "r²SCAN", "starting_structure": "a calculated one from the Materials Project"}, "values": {"conductivity_W_per_m_K": 2.7, "conductivity_by_axis_W_per_m_K": {"a": 2.2, "b": 3.3, "c": 2.4}, "isotopically_pure_conductivity_W_per_m_K": 2.7, "conductivity_in_100_nm_grains_W_per_m_K": 2.1, "conductivity_by_axis_within_one_100_nm_grain_W_per_m_K": {"a": 1.8, "b": 2.6, "c": 1.9}, "frequency_below_which_heat_is_carried_in_100_nm_grains_cm-1": {"50%": 65, "90%": 203}, "percent_of_heat_by_the_lowest_three_branches_in_100_nm_grains": 60, "lattice_thermal_diffusivity_mm2_per_s": 0.92, "isochoric_heat_capacity_MJ_per_m3_K": 2.87, "heat_carriers": {"median_free_path_nm": 19, "median_speed_km_per_s": 2.7, "median_lifetime_ps": 6.5, "percent_of_heat_capacity_that_carries_half_the_heat": 0.64}, "frequency_below_which_heat_is_carried_cm-1": {"50%": 54, "90%": 151}, "percent_of_heat_by_frequency_cm-1": {"0 to 50": 46, "50 to 100": 36, "100 to 150": 7, "150 to 200": 2, "200 to 250": 1, "250 to 300": 1, "300 to 350": 1, "over 350": 5}, "percent_of_heat_by_branch": {"1": 27, "2": 29, "3": 12, "4": 6, "5": 6, "6": 1, "7 to 84": 19}, "modes_that_carry_the_most_heat": [{"branch": 1, "at": "q = (0, 1/7, 1/9)", "equivalent_wavevectors": 4, "frequency_cm-1": 31, "speed_km_per_s": 2.9, "lifetime_ps": 48, "percent_of_heat": 6.2}, {"branch": 2, "at": "q = (1/3, 0, 1/9)", "equivalent_wavevectors": 4, "frequency_cm-1": 36, "speed_km_per_s": 2.8, "lifetime_ps": 25, "percent_of_heat": 3.8}, {"branch": 2, "at": "q = (1/3, 1/7, 0)", "equivalent_wavevectors": 4, "frequency_cm-1": 37, "speed_km_per_s": 2.9, "lifetime_ps": 23, "percent_of_heat": 3.5}, {"branch": 3, "at": "q = (0, 1/7, 0)", "equivalent_wavevectors": 2, "frequency_cm-1": 40, "speed_km_per_s": 5.1, "lifetime_ps": 15, "percent_of_heat": 3.3}, {"branch": 2, "at": "q = (1/3, 1/7, 1/9)", "equivalent_wavevectors": 8, "frequency_cm-1": 43, "speed_km_per_s": 2.8, "lifetime_ps": 12, "percent_of_heat": 3.0}, {"branch": 1, "at": "q = (1/3, 1/7, 1/9)", "equivalent_wavevectors": 8, "frequency_cm-1": 42, "speed_km_per_s": 2.8, "lifetime_ps": 12, "percent_of_heat": 3.0}, {"branch": 3, "at": "q = (0, 0, 1/9)", "equivalent_wavevectors": 2, "frequency_cm-1": 39, "speed_km_per_s": 5.2, "lifetime_ps": 13, "percent_of_heat": 2.9}, {"branch": 2, "at": "q = (0, 1/7, 0)", "equivalent_wavevectors": 2, "frequency_cm-1": 23, "speed_km_per_s": 3.0, "lifetime_ps": 36, "percent_of_heat": 2.9}], "heat_capacity_weighted_anharmonic_linewidth_percent_of_frequency": 4.5, "cubic_forces_at_classical_thermal_displacements_percent_of_harmonic": 22, "four_phonon_percent_of_heat_carrying_phonons_scattering": 9, "tunnelling_percent_of_conductivity": 16}, "ground_state": {"method": "r²SCAN", "program": "our DFT code", "energy_above_hull_meV_per_atom": 0, "magnetic_order_without_4f_moments": "none"}, "notes_on_the_results": {"notes": ["The conductivity would be 9% higher without four-phonon scattering, and unchanged in the relaxation-time approximation.", "Our own correction for the longest sound waves, which phono3py's mesh samples poorly, gives 13% of the conductivity.", "The grains' walls are taken to scatter every phonon. The conductivity in grains includes 0.43 W/(m K) of tunnelling, which was calculated again with the walls' scattering added to the modes' widths. The values by axis within one grain include tunnelling.", "Tunnelling isn't calculated again for the mean values without four-phonon scattering and with one isotope of each element, but is held at 0.43 W/(m K).", "By the fitted force constants, the lowest optical mode at Γ is 63 cm⁻¹, moving the atoms mostly along b, with 76% of its kinetic energy on Tm and 15% on Ge; and the lowest mode of the waves that double the cell, at q = (1/2, 0, 0), is 42 cm⁻¹, moving the atoms mostly along b, with 59% of its kinetic energy on Tm, 20% on Ge and 16% on O. A mode can be low because its atoms are heavy, so these shares needn't show which atom is held most loosely.", "At 600 K its phonons are strongly damped. Heat then also shifts their frequencies, which is left out, and can change the value by a third or more.", "A separate calculation of its harmonic spectrum, by frozen waves, found no imaginary mode at its own wavevectors."]}, "run_times": {"this_property": ["Drawing of randomly displaced supercells: 2 s on 4 vCPUs (AMD EPYC).", "Our DFT code, r²SCAN single point, 48 runs: from 10 s (84 atoms, 3 k-points) to 66 s (140 atoms, 6 k-points) on 16 vCPUs, summing to 16 min.", "Our DFT code, r²SCAN single point, 6 runs: from 22 s to 24 s (both of those: 84 atoms, 2 k-points) on 4 vCPUs (AMD EPYC), summing to 2.3 min.", "Our DFT code, r²SCAN DFPT permittivity and Born charges with their ground state (28 atoms, 24 k-points, 96-point k-mesh for the field's response in a reduced basis): 3.9 min on 16 vCPUs (AMD EPYC).", "phono3py and FourPhonon, phonon Boltzmann transport with three-phonon scattering and randomly sampled four-phonon processes, after a fit of force constants to given forces (28 atoms, 189 three-phonon q-points): 4.7 min on 16 vCPUs (AMD EPYC).", "Together these used 6.7 vCPU-hours."]}}